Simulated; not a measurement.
{"formula": "WOF3", "space_group": "P2_12_12_1", "property": "lattice thermal conductivity", "of": {"temperature_K": 600}, "method": {"name": "the phonons' Boltzmann equation with three-phonon, four-phonon and isotope scattering but none by spins, and wave-like tunnelling between branches, on forces from r²SCAN+U", "program": "The DFT code, phono3py 4.13 and FourPhonon 1.3, with our own scripts for the force constants", "known_error": "In our test of r²SCAN near 300 K on 7 crystals with such strongly damped phonons, it was typically a factor of 1.4 from the measured value, and mostly too low. None of those was a metal or a magnet, or held hydrogen."}, "notes": ["The crystal is taken as perfectly ordered, and any mixing of its elements on one kind of site, as in a solid solution, would usually lower the conductivity, and greatly if their masses differ widely.", "The conductivity is a mean over directions, for the perfect lattice as it is at 0 K, whether or not that survives to this temperature.", "The force constants were fitted to the forces in 68 randomly displaced supercells, with Born charges found by perturbation theory with PBEsol+U, on the crystal as relaxed in that, with a U of 6.2 eV on W.", "The forces are those of the antiferromagnetic state that was calculated, at 0 K. Heat that the spins carry is left out, and so is their scattering of phonons. That scattering would lower the lattice's part, above all where the spins are disordered. In our test at 300 K, MnF₂, MnO and MnTe, and NiO and Fe₂O₃ with a U, came out at 0.7 to 1.4 times their measured conductivities, but Cr₂O₃ at 3.4 times.", "The strongest bonds set the cubic forces' share, which says little of a loosely held atom.", "The carriers' medians are weighted by the heat that each mode carries, and that of the free path needn't be the product of the other two. These medians follow whichever modes still carry the heat, so more scattering can raise them.", "Branches are counted from the lowest at each wavevector.", "The phonons' mesh has 315 wavevectors, and a listed mode's share of the heat is that of all its equivalent wavevectors together. The modes nearest Γ also stand for the longer waves that the mesh misses, so their shares, and those of the lowest frequencies, depend on the mesh. The four-phonon rates are sampled at random, so the lifetime and share of a mode that is scattered mostly that way can be far off.", "Tunnelling between branches is in the conductivity, and is left out of the shares of the heat and of the medians.", "An element's sites are numbered in the order in which the structure lists them.", "The heat capacity and the diffusivity too are the vibrations' alone.", "Wavevectors q are in the reciprocal axes of the conventional cell.", "The values leave out spin–orbit coupling.", "The remaining notes are on the crystal's structure and ground state.", "The gap in r²SCAN+U may be too narrow, but a U on Mo or W can also open a gap in a crystal that is really a metal.", "The magnetic orders were compared without spin–orbit coupling, which is strong on W, and can change which is lowest.", "r²SCAN+U can choose the wrong magnetic order, or give one to a crystal that really has none.", "A U can give moments to a compound with one d electron that really has none, as it does the metal SrVO₃, and VO₂, whose ions really pair."], "caution": "Some of these results are doubtful; see the notes after them.", "structure": {"cell": {"a": 5.103, "b": 5.556, "c": 9.226}, "sites": [["W", "4a", 0.1521, 0.1273, 0.1424], ["O", "4a", 0.0152, 0.3785, 0.2418], ["F", "4a", 0.0287, 0.898, 0.7407], ["F", "4a", 0.1714, 0.6447, 0.4978], ["F", "4a", 0.2606, 0.8948, 0.0098]], "relaxed_in": "r²SCAN+U (U = 3 eV on W)", "starting_structure": "a calculated one from the Alexandria database"}, "values": {"conductivity_W_per_m_K": 1.4, "conductivity_by_axis_W_per_m_K": {"a": 1.0, "b": 1.9, "c": 1.3}, "isotopically_pure_conductivity_W_per_m_K": 1.4, "conductivity_in_100_nm_grains_W_per_m_K": 1.3, "conductivity_by_axis_within_one_100_nm_grain_W_per_m_K": {"a": 0.94, "b": 1.7, "c": 1.2}, "frequency_below_which_heat_is_carried_in_100_nm_grains_cm-1": {"50%": 48, "90%": 784}, "percent_of_heat_by_the_lowest_three_branches_in_100_nm_grains": 57, "lattice_thermal_diffusivity_mm2_per_s": 0.47, "isochoric_heat_capacity_MJ_per_m3_K": 2.95, "heat_carriers": {"median_free_path_nm": 6.3, "median_speed_km_per_s": 1.9, "median_lifetime_ps": 3.7, "percent_of_heat_capacity_that_carries_half_the_heat": 1.3}, "frequency_below_which_heat_is_carried_cm-1": {"50%": 43, "90%": 769}, "percent_of_heat_by_frequency_cm-1": {"0 to 100": 74, "100 to 200": 5, "200 to 300": 3, "300 to 400": 3, "400 to 500": 1, "500 to 600": 0, "600 to 700": 1, "700 to 800": 5, "800 to 900": 8}, "percent_of_heat_by_branch": {"1": 25, "2": 22, "3": 16, "4": 7, "5": 3, "6": 2, "7 to 60": 27}, "modes_that_carry_the_most_heat": [{"branch": 1, "at": "q = (0, 1/7, 0)", "equivalent_wavevectors": 2, "frequency_cm-1": 15, "speed_km_per_s": 2.4, "lifetime_ps": 22, "percent_of_heat": 2.6}, {"branch": 2, "at": "q = (0, 1/7, 0)", "equivalent_wavevectors": 2, "frequency_cm-1": 22, "speed_km_per_s": 2.1, "lifetime_ps": 26, "percent_of_heat": 2.5}, {"branch": 1, "at": "q = (1/9, 1/7, 1/5)", "equivalent_wavevectors": 8, "frequency_cm-1": 25, "speed_km_per_s": 1.9, "lifetime_ps": 12, "percent_of_heat": 2.4}, {"branch": 2, "at": "q = (0, 1/7, 1/5)", "equivalent_wavevectors": 4, "frequency_cm-1": 24, "speed_km_per_s": 2.1, "lifetime_ps": 12, "percent_of_heat": 1.9}, {"branch": 1, "at": "q = (1/9, 0, 0)", "equivalent_wavevectors": 2, "frequency_cm-1": 13, "speed_km_per_s": 2.1, "lifetime_ps": 25, "percent_of_heat": 1.8}, {"branch": 3, "at": "q = (1/9, 1/7, 0)", "equivalent_wavevectors": 4, "frequency_cm-1": 37, "speed_km_per_s": 3.0, "lifetime_ps": 6.3, "percent_of_heat": 1.8}, {"branch": 1, "at": "q = (1/9, 0, 1/5)", "equivalent_wavevectors": 4, "frequency_cm-1": 18, "speed_km_per_s": 1.9, "lifetime_ps": 16, "percent_of_heat": 1.8}, {"branch": 1, "at": "q = (0, 0, 1/5)", "equivalent_wavevectors": 2, "frequency_cm-1": 14, "speed_km_per_s": 2.0, "lifetime_ps": 25, "percent_of_heat": 1.8}], "heat_capacity_weighted_anharmonic_linewidth_percent_of_frequency": 5.8, "that_linewidth_without_four_phonon_scattering_percent": 3.4, "cubic_forces_at_classical_thermal_displacements_percent_of_harmonic": 25, "four_phonon_percent_of_heat_carrying_phonons_scattering": 26, "tunnelling_percent_of_conductivity": 28}, "ground_state": {"method": "r²SCAN+U", "program": "dft", "energy_above_hull_meV_per_atom": 0, "magnetic_order": "antiferromagnetic"}, "notes_on_the_results": {"notes": ["Those differ slightly, which adds to the error of any difference between the runs, and can by itself fail a check.", "The conductivity would be 32% higher without four-phonon scattering, and 1% lower in the relaxation-time approximation.", "Our own correction for the longest sound waves, which phono3py's mesh samples poorly, gives 10% of the conductivity.", "The grains' walls are taken to scatter every phonon. The conductivity in grains includes 0.39 W/(m K) of tunnelling, which was calculated again with the walls' scattering added to the modes' widths. The values by axis within one grain include tunnelling.", "Tunnelling isn't calculated again for the mean values without four-phonon scattering and with one isotope of each element, but is held at 0.39 W/(m K).", "By the fitted force constants, the lowest optical mode at Γ is 39 cm⁻¹, with 56% of its kinetic energy on W and 37% on F (24% on F1 and 12% on F3); and the lowest mode of the waves that double the cell, at q = (0, 0, 1/2), is 31 cm⁻¹, moving the atoms mostly along b, with 66% of its kinetic energy on W and 26% on F (16% on F1). Under 40 cm⁻¹ the fit can be off by tens of cm⁻¹, and can hide a weak instability. A mode can be low because its atoms are heavy, so these shares needn't show which atom is held most loosely.", "At 600 K its phonons are strongly damped. Heat then also shifts their frequencies, which is left out, and can change the value by a third or more.", "A separate calculation of its harmonic spectrum, by frozen waves, found no imaginary mode at its own wavevectors."]}, "run_times": {"this_property": ["Drawing of randomly displaced supercells: 3 s on 4 vCPUs (AMD EPYC).", "r²SCAN+U single point, 73 runs (spin-polarised): from 19 s (60 atoms, 12 k-points) to 3.1 min (100 atoms, 2×2×2 k-mesh) on 16 vCPUs, summing to 70 min.", "r²SCAN+U single point (100 atoms, 6 k-points, spin-polarised): 11 min on 16 vCPUs (AMD EPYC).", "PBEsol+U single point, 4 runs (20 atoms, spin-polarised): from 11 s (18 k-points, light settings) to 20 s (36 k-points) on 4 vCPUs (AMD EPYC), summing to 61 s.", "PBEsol+U single point (20 atoms, 150 k-points, spin-polarised): 26 s on 16 vCPUs (AMD EPYC).", "PBEsol+U search for the lowest filling of the orbitals, 2 runs (20 atoms, spin-polarised, light settings): 9 s (8 k-points) and 63 s (12 k-points) on 4 vCPUs (AMD EPYC).", "PBEsol+U relaxation, 2 runs (20 atoms, 36 k-points, spin-polarised): 11 s (2 steps) and 41 s (15 steps) on 16 vCPUs (AMD EPYC).", "PBEsol+U single point with band energies, 2 runs (20 atoms, 150 k-points, spin-polarised): 25 s (bands at 34 k-points) and 41 s (bands at 92 k-points) on 16 vCPUs (AMD EPYC).", "PBEsol+U DFPT permittivity and Born charges with their ground state (20 atoms, 75 k-points, further k-points of its own for the field's response, spin-polarised): 50 s on 16 vCPUs (AMD EPYC).", "phono3py and FourPhonon, phonon Boltzmann transport with three-phonon scattering and randomly sampled four-phonon processes, after a fit of force constants to given forces (20 atoms, 315 three-phonon q-points): 6.7 min on 16 vCPUs (AMD EPYC).", "Together these used 25 vCPU-hours."]}}